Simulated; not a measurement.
{"formula": "Ta4AlC3", "space_group": "P6_3/mmc", "property": "the optical frequencies, with the atoms that move in each", "method": {"name": "lattice dynamics at Γ, starting from the crystal as relaxed in revPBE+D3", "program": "our DFT code", "run_in": "revPBE+D3", "as_run": ["Our DFT code calculated the vibrations at Γ by perturbation theory in revPBE+D3, for the relaxed crystal."], "in_general": "The harmonic frequencies at the zone centre of the primitive cell are calculated in the ground state's own method and magnetic order, for a metal or an insulator. They leave out the longitudinal shift, anharmonicity and the rest of the zone, so they can't show that a crystal is stable. Against 15 or more crystals' measurements, r²SCAN's and HSE06's highest frequency was typically 2 or 3% off, more if soft. Our DFT code gives the force constants, or VASP the forces on displaced atoms, from which our own scripts take them. The scripts impose the crystal's symmetry and the acoustic sum rule, and find the modes.", "caveats": ["Two forms have this group. This is β, with some Ta in trigonal prisms of C, and α is calculated apart."]}, "notes": ["Our DFT code calculated the vibrations at Γ by perturbation theory in revPBE+D3, for the relaxed crystal."], "structure": {"cell": {"a": 3.066, "c": 24.395}, "sites": [["Ta", "4f", "1/3", "2/3", 0.0548], ["Ta", "4f", "1/3", "2/3", 0.6601], ["Al", "2c", "1/3", "2/3", 0.25], ["C", "2a", 0, 0, 0], ["C", "4e", 0, 0, 0.1104]], "relaxed_in": "revPBE+D3", "starting_structure": "a calculated one from the Materials Project"}, "values": {"lowest_optical_vibration_at_Γ_in_cm⁻¹": 43, "highest_vibration_at_Γ_without_the_longitudinal_shift_in_cm⁻¹": 739}, "notes_on_the_results": {"notes": ["Optical vibrations at Γ in cm⁻¹, each with the element that has the largest share of its kinetic energy: 43 (×2, 95% Ta), 50 (×2, 92% Ta), 65 (95% Ta), 76 (×2, 97% Ta), 97 (92% Ta), 102 (×2, 95% Ta), 111 (×2, 99% Ta), 132 (98% Ta), 133 (×2, 98% Ta), 137 (×2, 100% Ta), 168 (96% Ta), 187 (99% Ta), 197 (×2, 93% Al), 197 (×2, 92% Al), 209 (99% Ta), 216 (100% Ta), 370 (93% Al), 372 (93% Al), 585 (95% C), 587 (×2, 96% C), 588 (×2, 96% C), 589 (95% C), 645 (×2, 98% C), 645 (×2, 98% C), 658 (×2, 97% C), 658 (×2, 97% C), 674 (98% C), 674 (98% C), 737 (99% C), 739 (99% C).", "Each element's frequency in cm⁻¹, if one of its atoms moved in every primitive cell, all in step, with the other atoms held, as a root mean square over sites and directions: Ta 152, Al 260 and C 635. That leaves out the forces between an atom and its own copies, the nearest 3.1 Å away, so an atom that moved alone could be far faster. The root mean square of all the frequencies at Γ, with the three acoustic ones as zero, is 414 cm⁻¹."]}, "run_times": {"this_calculation": ["Our DFT code, revPBE+D3 DFPT Γ-point phonons with their ground state (16 atoms, 512 k-points): 90 s on 16 vCPUs (AMD EPYC)."]}}